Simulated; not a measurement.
{"formula": "AgAu4Zn2Si", "space_group": "R-3m", "property": "relaxed structure and formation energy", "method": {"name": "r²SCAN", "program": "dft", "known_error": "On alloys and other crystals with few anions or none in our tests, it missed measured formation enthalpies by 0.05 eV per atom and volumes by 1.5% on average. Its competing phases and elements may have used any of our builds. Put on one zero, their energies agreed within 0.13 meV per atom in nine of ten, but about one magnetic run in fifty ended in another state."}, "notes": ["A learned potential took the relaxation's first steps, and DFT finished it. No distortion of lower symmetry was looked for, except any that an order of spins or orbitals brings, so the crystal may be unstable against one.", "The values with spin–orbit coupling rest on a further run, with no atom moved. All the others leave it out.", "The hull is built from a list of measured and predicted phases of these elements, in the same method. Most of those were relaxed by a learned potential and then loosely by DFT, which in a few left the potential's cell as it was.", "In our tests the cohesive energies of 22 transition metals missed by 0.4 eV per atom on average, and a compound carries its elements' errors in proportion.", "The states at the Fermi level are averaged over about 0.1 eV.", "A label such as Au1 counts that element's sites, in the structure's order.", "The formation energy is relative to fcc Ag, fcc Au, hcp Zn and diamond Si.", "Our list of phases has no other structure of this formula, so none was compared."], "structure": {"cell": {"a": 4.378, "c": 24.421}, "sites": [["Ag", "3a", 0, 0, 0], ["Au", "6c", 0, 0, 0.1324], ["Au", "6c", 0, 0, 0.3986], ["Zn", "6c", 0, 0, 0.2861], ["Si", "3b", 0, 0, 0.5]], "relaxed_in": "r²SCAN", "before_relaxation": {"source": "a calculated one from the Alexandria database", "space_group": "R-3m", "cell": {"a": 4.504, "c": 23.325}, "sites": [["Ag", "3a", 0, 0, 0], ["Au", "6c", 0, 0, 0.1322], ["Au", "6c", 0, 0, 0.3903], ["Zn", "6c", 0, 0, 0.2698], ["Si", "3b", 0, 0, 0.5]]}}, "values": {"formation_energy_eV_per_atom": -0.045, "energy_above_hull_meV_per_atom": 103, "cohesive_energy_eV_per_atom": 3.07, "band_gap_eV": 0.0, "states_at_fermi_level_per_eV_per_atom": 0.26, "unenhanced_sommerfeld_coefficient_mJ_per_K2_per_mol_of_atoms": 0.61, "density_g_per_cm3": 12.96, "volume_Å3_per_atom": 16.89, "magnetic_order": "none", "formation_energy_with_spin_orbit_eV_per_atom": -0.054, "band_gap_with_spin_orbit_eV": 0.0, "states_at_fermi_level_with_spin_orbit_per_eV_per_atom": 0.27, "dimensions_of_bonding": 3, "is_polar": false, "nearest_neighbours_Å": {"Au–Si": 2.48, "Au–Zn": 2.57, "Ag–Zn": 2.78}, "neighbours": {"Ag": "6 Zn at 2.78 Å and 8 Au (6 at 2.99 and 2 at 3.23 Å)", "Au1": "3 Si at 2.66 Å, 6 Au (3 at 3.01 and 3 at 3.03 Å), 1 Ag at 3.23 Å and 3 Zn at 3.27 Å", "Au2": "1 Si at 2.48 Å, 4 Zn (3 at 2.57 and 1 at 2.75 Å), 3 Ag at 2.99 Å and 3 Au at 3.01 Å", "Zn": "7 Au (3 at 2.57, 1 at 2.75 and 3 at 3.27 Å) and 3 Ag at 2.78 Å", "Si": "8 Au (2 at 2.48 and 6 at 2.66 Å) [cube]"}, "shortest_distances_of_other_pairs_Å": {"Zn–Zn": 3.42, "Zn–Si": 3.86}, "lowest_mixture_of_other_formulas": [{"formula": "AgAu2Zn", "space_group": "P4/mmm", "share_of_atoms": 0.5, "formation_energy_eV_per_atom": -0.162, "structure_is_by_analogy": true}, {"formula": "Au5Zn3", "space_group": "Ibam", "share_of_atoms": 0.25, "formation_energy_eV_per_atom": -0.192, "structure_is_from": "the Materials Project"}, {"formula": "Au3Zn", "space_group": "Cmce", "share_of_atoms": 0.125, "formation_energy_eV_per_atom": -0.149, "structure_is_from": "the Materials Project"}, {"formula": "Si", "share_of_atoms": 0.125}], "energy_above_that_mixture_meV_per_atom": 103}, "notes_on_the_results": {"notes": ["No lower state came from starting with parallel spins."]}, "run_times": {"relaxation_and_ground_state": ["The learned potential PET-MAD, first guess at the structure, which DFT may not use (8 atoms): 9 s on 4 vCPUs (AMD EPYC).", "r²SCAN single point, 5 runs (8 atoms): from 6 s (256 k-points, spin-polarised, light settings) to 26 s (722 k-points) on 4 vCPUs, summing to 79 s.", "r²SCAN relaxation, 3 runs (8 atoms): from 7 s (338 k-points, 2 steps) to 11 s (722 k-points, 5 steps) on 16 vCPUs, summing to 27 s.", "r²SCAN single point with band energies (8 atoms, 392 k-points, bands at 180 k-points): 18 s on 16 vCPUs (Intel Xeon).", "r²SCAN single point with density of states (8 atoms, 196 k-points, 1,568-point k-mesh for the density of states): 11 s on 4 vCPUs (AMD EPYC).", "r²SCAN+SOC single point with density of states (8 atoms, 196 k-points, 1,568-point k-mesh for the density of states): 27 s on 16 vCPUs (Intel Xeon).", "Together these used 26 vCPU-minutes."]}}